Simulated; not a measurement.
{"material": "amorphous SiO₂/largely crystalline HfO₂ with an oxide layer of 75% Y and 25% Ta", "family": "dipole layers between amorphous silica and largely crystalline hafnia", "design": {"dopant": "Y", "codopant": "Ta", "share": 25}, "added_cations_1e14_per_cm2": {"Ta": 1.81, "Y": 5.44}, "method": "Learned potentials made this structure. NEP89 quenched the two films, and PET-MAD relaxed them, and then, with every mass set to 25 u, melted the middle of the stack at 5000 K, held it at 3200 K for 4.5 ps, cooled it to 1400 K in 9 ps and then to 100 K, and relaxed it. r²SCAN at 500 eV (PAW, Γ point, dipole correction) then relaxed it for up to 12 steps, towards 0.12 eV/Å. Atoms tagged 0 stayed where the potentials put them, and those tagged 2 moved as one body. The undoped stacks' and crystalline oxides' values were calculated beforehand in the DFT code, with the same PAW files. A threshold shift is the vacuum step of a blank, which is the same stack with a layer of HfO₂, less this stack's.", "check_against_measurements": "This method missed its check: for six elements, differences between mean shifts were 0.32 V off, where 0.25 was allowed and predicting no change gives 0.44. That supports a large change's direction, and not its size. The other quantities are unchecked. Measured with Y alone, in other stacks: −0.14 V for 0.1 nm of its oxide, and −0.22 V for 0.7 nm (Zheng et al., IEEE Transactions on Electron Devices, 2022).", "limits": "There is no silicon channel, gate metal or fixed charge, and the layer was put at the interface by hand. The potentials have no explicit long-range electrostatics. PET-MAD's energies favour large dipoles more than r²SCAN's do, so it probably exaggerates differences between layers. The slab's free faces can set its gap. The melt's height is fixed by an assumed volume for each oxide, which the added thickness mostly repeats.", "note": "This is one small glass. Its step scatters from glass to glass by 0.6 to 1.2 V, depending on the layer, so only the mean of many is a prediction. A state's shares are as the DFT code divides it among the atoms, and another division would give other shares.", "zero_of_the_shifts": "The blank only adds HfO₂ to HfO₂, which should shift nothing, yet its vacuum step lies 0.26 ± 0.05 V from that of the stack with no layer, for an unknown cause. So the zero of these shifts is unsure by about that much, and those from the blank were mostly more negative than the measured ones. This layer's mean shift is negative from the blank and positive from the stack with no layer, so the calculation doesn't show which way it moves a threshold.", "threshold_shift_of_all_cells_V": {"mean": -0.205, "standard_error": 0.072, "cells": 128, "mean_from_the_stack_with_no_layer": 0.06}, "r2SCAN": {"vacuum_step_hafnia_less_silica_eV": -0.689, "slab_gap_eV": 4.295, "highest_filled_state_shares": {"O": 0.95, "Si": 0.0, "Hf": 0.04, "Ta": 0.0, "Y": 0.0}, "lowest_empty_state_shares": {"O": 0.35, "Si": 0.02, "Hf": 0.0, "Ta": 0.58, "Y": 0.05}, "threshold_shift_V": -0.937, "largest_force_left_eV_per_angstrom": 0.072, "dopants": {"Ta": {"effective_coordination_number": 5.07, "oxygen_bond_angstrom": 1.936, "share_of_its_oxygens_on_Si": 0.36, "share_of_its_oxygens_on_Hf": 0.36}, "Y": {"effective_coordination_number": 5.55, "oxygen_bond_angstrom": 2.27, "share_of_its_oxygens_on_Si": 0.45, "share_of_its_oxygens_on_Hf": 0.41}}, "Si_O_Si_bridges": 42, "oxygens_on_one_Si": 13, "O_O_bonds": 0}, "structure_from_the_learned_potentials": {"cell_angstrom": [10.5, 10.5, 29.0], "elements": "O Si O O O O O O O O O O O Si Si Si O O Si Si O O O O Si Si O Si Si O Si O Si O O O O Si O Si Si O O O Si O O O O O Si O O O O O O O Si O Si O Si O O Si Si Si Si O O O O Hf O O O Hf O O O Hf O O Hf O O Hf Hf O O Hf O O O O Hf O O O O Hf Hf O Hf O Hf Hf O Hf O O O Hf O O Hf O O Hf O O O Hf Hf O Hf O O O O Hf Hf O O Hf O O O O O Hf O O O O O Ta Y O O Y O O Y O O Y Y Ta O O O Y O O", "tags": "1001100011101111001100100000111001101100011111010110100111100001110011001211212221112211222111111221212222212112122211212211211122122112211122211111111111111111111111", "positions_angstrom": [[9.918, 6.531, 10.938], [8.002, 7.991, 6.018], [7.133, 3.147, 7.389], [7.811, 6.555, 9.424], [8.72, 4.133, 11.211], [8.863, 3.274, 5.481], [6.727, 7.056, 5.631], [1.797, 2.548, 8.468], [2.844, 5.562, 10.98], [5.009, 3.16, 14.357], [0.941, 0.417, 15.816], [3.029, 1.208, 6.554], [7.31, 1.998, 9.773], [4.709, 10.152, 12.608], [10.108, 4.931, 10.956], [3.614, 8.371, 15.046], [7.755, 9.486, 5.356], [6.931, 1.698, 5.132], [1.773, 1.75, 16.25], [3.72, 2.464, 13.748], [6.109, 5.636, 7.764], [7.339, 0.576, 7.492], [0.164, 4.203, 9.616], [2.779, 5.827, 8.369], [5.842, 5.8, 6.177], [6.678, 1.872, 8.259], [9.803, 2.257, 7.937], [6.895, 0.259, 5.934], [3.504, 9.529, 9.678], [0.664, 4.547, 12.12], [2.262, 4.846, 12.324], [10.271, 7.116, 8.149], [10.006, 3.238, 6.618], [2.145, 10.425, 9.916], [3.013, 3.471, 12.672], [5.298, 10.439, 5.936], [5.046, 6.512, 9.878], [7.385, 3.28, 10.864], [10.113, 4.796, 7.064], [2.876, 5.554, 6.77], [8.895, 7.682, 8.807], [7.204, 2.44, 12.236], [6.405, 4.375, 10.173], [4.481, 9.851, 10.976], [9.758, 8.14, 11.499], [0.458, 7.841, 12.69], [8.03, 8.326, 7.602], [2.584, 1.776, 17.731], [1.516, 6.285, 6.185], [6.3, 9.998, 12.944], [1.089, 0.429, 11.054], [4.183, 9.732, 8.101], [4.243, 1.147, 12.956], [0.881, 2.665, 5.969], [4.234, 6.1, 6.046], [9.2, 8.706, 9.983], [3.877, 9.126, 13.598], [1.684, 0.767, 12.487], [3.419, 6.441, 9.746], [3.01, 3.944, 6.576], [10.464, 6.344, 6.725], [6.355, 4.455, 5.362], [4.367, 0.51, 7.139], [9.703, 7.882, 15.034], [0.176, 1.626, 10.382], [6.392, 5.792, 9.33], [2.219, 2.569, 6.888], [7.271, 3.165, 5.776], [0.343, 2.664, 9.148], [2.984, 8.002, 9.79], [9.401, 7.14, 5.719], [5.075, 1.674, 8.042], [7.856, 2.836, 16.302], [9.238, 10.185, 23.44], [7.455, 7.344, 20.077], [3.991, 10.097, 19.947], [5.738, 8.721, 22.047], [9.17, 6.007, 19.766], [2.238, 0.944, 21.86], [2.238, 3.469, 22.048], [7.488, 0.978, 23.816], [7.634, 8.93, 17.919], [1.959, 8.122, 15.038], [9.307, 7.361, 18.129], [7.487, 7.602, 22.337], [3.986, 6.229, 23.808], [6.947, 5.361, 15.062], [3.97, 3.309, 18.336], [2.238, 10.186, 23.442], [3.989, 9.037, 23.868], [9.236, 0.938, 21.857], [5.796, 0.661, 19.713], [7.49, 2.061, 20.207], [0.401, 7.38, 20.256], [2.122, 9.772, 18.273], [7.132, 7.558, 16.384], [7.549, 3.328, 18.433], [3.988, 0.979, 23.812], [2.238, 8.719, 22.049], [7.607, 10.082, 19.756], [5.738, 6.195, 21.855], [2.338, 5.902, 19.723], [3.988, 2.354, 22.341], [9.238, 3.464, 22.052], [5.738, 4.938, 23.437], [7.485, 3.788, 23.867], [3.986, 7.605, 22.338], [0.413, 3.47, 18.548], [7.487, 9.036, 23.863], [3.889, 8.669, 18.38], [3.855, 2.116, 20.115], [0.489, 3.786, 23.867], [0.452, 4.924, 20.004], [5.739, 10.187, 23.44], [9.239, 8.716, 22.049], [0.485, 6.227, 23.817], [9.274, 0.668, 19.814], [4.009, 7.33, 20.196], [9.241, 6.188, 21.856], [2.282, 0.682, 19.741], [2.232, 6.193, 21.858], [3.988, 3.788, 23.866], [2.196, 4.357, 18.312], [0.526, 8.607, 18.685], [0.487, 7.599, 22.342], [2.127, 7.263, 18.282], [5.861, 6.065, 19.68], [9.537, 9.956, 18.042], [0.488, 9.035, 23.868], [7.487, 6.23, 23.808], [5.772, 2.23, 18.301], [2.237, 4.937, 23.44], [7.487, 2.351, 22.342], [5.746, 9.608, 18.31], [7.515, 4.734, 20.03], [0.488, 2.35, 22.341], [5.738, 3.471, 22.046], [0.548, 2.772, 16.567], [5.068, 6.98, 17.933], [0.648, 2.126, 20.088], [5.74, 0.945, 21.86], [9.238, 4.936, 23.44], [0.486, 0.976, 23.812], [9.231, 2.078, 18.371], [2.277, 5.879, 13.562], [10.401, 9.869, 11.558], [8.448, 8.488, 12.413], [5.547, 5.94, 16.314], [7.695, 8.84, 14.561], [0.495, 10.061, 20.149], [9.312, 4.651, 18.097], [9.256, 1.103, 16.305], [4.236, 4.79, 19.692], [6.762, 5.193, 17.782], [8.765, 5.99, 16.349], [9.044, 0.314, 13.97], [4.47, 6.984, 15.1], [0.665, 9.962, 13.858], [7.014, 3.297, 14.385], [0.738, 6.809, 14.295], [7.658, 10.116, 16.316], [10.407, 5.358, 15.051], [3.95, 9.169, 16.368], [8.146, 0.235, 11.951], [2.735, 2.125, 15.014], [4.503, 4.46, 16.722]]}, "structure_after_r2SCAN": {"cell_angstrom": [10.5, 10.5, 29.0], "elements": "O Si O O O O O O O O O O O Si Si Si O O Si Si O O O O Si Si O Si Si O Si O Si O O O O Si O Si Si O O O Si O O O O O Si O O O O O O O Si O Si O Si O O Si Si Si Si O O O O Hf O O O Hf O O O Hf O O Hf O O Hf Hf O O Hf O O O O Hf O O O O Hf Hf O Hf O Hf Hf O Hf O O O Hf O O Hf O O Hf O O O Hf Hf O Hf O O O O Hf Hf O O Hf O O O O O Hf O O O O O Ta Y O O Y O O Y O O Y Y Ta O O O Y O O", "tags": "1001100011101111001100100000111001101100011111010110100111100001110011001211212221112211222111111221212222212112122211212211211122122112211122211111111111111111111111", "positions_angstrom": [[9.961, 6.599, 10.779], [8.002, 7.991, 6.018], [7.133, 3.147, 7.389], [7.787, 6.596, 9.437], [8.732, 4.254, 11.156], [8.863, 3.274, 5.481], [6.727, 7.056, 5.631], [1.797, 2.548, 8.468], [2.805, 5.638, 10.916], [5.173, 3.514, 13.877], [1.179, 0.636, 15.598], [3.029, 1.208, 6.554], [7.351, 2.027, 9.744], [4.888, 10.307, 12.409], [10.146, 5.007, 10.91], [3.818, 8.59, 14.818], [7.755, 9.486, 5.356], [6.931, 1.698, 5.132], [2.04, 1.966, 15.987], [3.922, 2.632, 13.46], [6.109, 5.636, 7.764], [7.339, 0.576, 7.492], [0.203, 4.206, 9.615], [2.779, 5.827, 8.369], [5.842, 5.8, 6.177], [6.678, 1.872, 8.259], [9.803, 2.257, 7.937], [6.895, 0.259, 5.934], [3.543, 9.562, 9.635], [0.664, 4.705, 12.128], [2.295, 4.905, 12.259], [10.271, 7.116, 8.149], [10.006, 3.238, 6.618], [2.225, 10.511, 9.825], [2.98, 3.474, 12.43], [5.298, 10.439, 5.936], [5.038, 6.55, 9.858], [7.438, 3.327, 10.816], [10.113, 4.796, 7.064], [2.876, 5.554, 6.77], [8.895, 7.682, 8.807], [7.378, 2.464, 12.175], [6.411, 4.394, 10.154], [4.608, 9.92, 10.82], [9.894, 8.188, 11.399], [0.652, 7.797, 12.502], [8.03, 8.326, 7.602], [2.827, 2.072, 17.477], [1.516, 6.285, 6.185], [6.471, 10.107, 12.734], [1.198, 0.48, 10.988], [4.183, 9.732, 8.101], [4.476, 1.336, 12.657], [0.881, 2.665, 5.969], [4.234, 6.1, 6.046], [9.227, 8.777, 9.919], [3.976, 9.361, 13.38], [1.809, 0.845, 12.396], [3.416, 6.497, 9.715], [3.01, 3.944, 6.576], [10.464, 6.344, 6.725], [6.355, 4.455, 5.362], [4.367, 0.51, 7.139], [9.98, 8.097, 14.864], [0.169, 1.626, 10.368], [6.381, 5.82, 9.328], [2.219, 2.569, 6.888], [7.271, 3.165, 5.776], [0.346, 2.672, 9.141], [2.981, 8.055, 9.776], [9.401, 7.14, 5.719], [5.075, 1.674, 8.042], [8.081, 3.128, 16.019], [9.537, 10.549, 23.116], [7.729, 7.709, 19.697], [4.28, 10.433, 19.672], [6.037, 9.086, 21.723], [9.486, 6.316, 19.463], [2.537, 1.309, 21.536], [2.538, 3.834, 21.724], [7.788, 1.343, 23.492], [7.93, 9.212, 17.738], [2.189, 8.259, 14.864], [9.61, 7.652, 17.845], [7.786, 7.967, 22.012], [4.286, 6.593, 23.484], [7.191, 5.692, 14.768], [4.243, 3.616, 18.032], [2.538, 10.551, 23.117], [4.288, 9.401, 23.544], [9.535, 1.303, 21.533], [6.072, 0.992, 19.412], [7.788, 2.41, 19.89], [0.708, 7.708, 19.94], [2.426, 10.079, 17.992], [7.354, 7.837, 16.2], [7.827, 3.63, 18.148], [4.288, 1.343, 23.487], [2.538, 9.084, 21.725], [7.897, 10.437, 19.484], [6.038, 6.56, 21.531], [2.634, 6.223, 19.397], [4.287, 2.718, 22.017], [9.537, 3.829, 21.728], [6.037, 5.302, 23.113], [7.784, 4.153, 23.542], [4.286, 7.97, 22.014], [0.713, 3.775, 18.205], [7.786, 9.401, 23.539], [4.183, 8.986, 18.112], [4.151, 2.454, 19.805], [0.789, 4.15, 23.542], [0.759, 5.24, 19.668], [6.038, 10.552, 23.116], [9.539, 9.08, 21.724], [0.785, 6.591, 23.492], [9.586, 1.001, 19.504], [4.295, 7.665, 19.88], [9.541, 6.553, 21.532], [2.574, 1.002, 19.445], [2.532, 6.558, 21.534], [4.288, 4.152, 23.542], [2.49, 4.686, 17.971], [0.821, 8.928, 18.376], [0.787, 7.964, 22.018], [2.404, 7.565, 17.959], [6.158, 6.379, 19.375], [9.817, 10.256, 17.768], [0.788, 9.4, 23.544], [7.787, 6.594, 23.484], [6.05, 2.541, 17.994], [2.537, 5.302, 23.116], [7.786, 2.716, 22.018], [6.03, 9.904, 18.056], [7.808, 5.083, 19.743], [0.788, 2.715, 22.016], [6.037, 3.835, 21.722], [0.844, 3.037, 16.23], [5.285, 7.246, 17.634], [0.928, 2.462, 19.767], [6.04, 1.309, 21.535], [9.537, 5.301, 23.116], [0.785, 1.341, 23.488], [9.518, 2.388, 18.042], [2.486, 5.888, 13.516], [10.587, 9.851, 11.451], [8.631, 8.56, 12.355], [5.791, 6.238, 16.036], [7.86, 9.057, 14.405], [0.794, 10.387, 19.846], [9.585, 4.935, 17.82], [9.482, 1.38, 16.005], [4.529, 5.112, 19.36], [7.037, 5.491, 17.495], [8.964, 6.262, 16.126], [9.262, 0.445, 13.768], [4.734, 7.249, 14.786], [0.832, 10.002, 13.771], [7.182, 3.616, 14.153], [0.96, 6.905, 14.154], [7.903, 10.391, 16.106], [10.57, 5.506, 14.908], [4.209, 9.434, 16.093], [8.359, 0.317, 11.782], [3.103, 2.241, 14.817], [4.821, 4.694, 16.382]]}, "run_times": ["melt and quench of 2 cells with the learned potential PET-MAD, 64 runs (166 atoms): 3,038 to 5,411 s each on 4 vCPUs (AMD EPYC).", "r²SCAN relaxation, 128 runs (166 atoms): 117 to 782 s each on 16 vCPUs (AMD EPYC, Intel Xeon).", "HSE06 single point, 4 runs (166 atoms): 373 to 841 s each on 16 vCPUs (AMD EPYC, Intel Xeon)."]}